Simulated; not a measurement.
{"formula": "Cu2InCrO4", "space_group": "P-3m1", "property": "electric field gradients and quadrupole couplings", "method": {"name": "r²SCAN+U (U = 1 eV on Cr)", "program": "dft", "known_error": "In our tests on 74 crystals, none a known magnet or with a U, 83 quadrupole couplings lay typically 10% from the measured ones, but small ones can be far off, and in four salts with nearly degenerate d orbitals Fe's Mössbauer splittings were mostly 1.6 to 3 times too large."}, "notes": ["The gradients are for atoms at rest. Vzz is the tensor's principal value of largest size. A coupling is the size of eQVzz/h, for the isotope's tabulated quadrupole moment Q (Stone, IAEA, INDC(NDS)-0833, 2021). A site's number counts its element's sites in the structure's order.", "Spin–orbit coupling is left out, which can move the gradients at and beside In. In our tests it moved some heavy elements' by next to nothing, and Bi's in Bi₂Se₃ by over half.", "The gradients are those of the magnetic state, whose order, uneven filling of the orbitals or slight distortion can give a site a gradient or an asymmetry that the structure's symmetry forbids. Where it makes a site's atoms differ, the largest is given. An NQR line leaves out the hyperfine field of that order, which would split it.", "The remaining notes are on the crystal's structure and ground state.", "r²SCAN binds monovalent Cu in oxides too weakly against divalent Cu and the metal, by about 0.1 eV for each Cu atom in our test against measurement. So it makes Cu₂O unstable against CuO and Cu, though the real one is stable.", "In our tests on oxides, the gap in r²SCAN with a U missed measured ones by 0.5 eV on average, and was about as often too wide as too narrow.", "r²SCAN+U can choose the wrong magnetic order, or give one to a crystal that really has none."], "caution": "The crystal's structure or ground state is in some doubt; see the notes after the results.", "structure": {"cell": {"a": 3.148, "c": 11.464}, "sites": [["Cu", "2d", "1/3", "2/3", 0.2597], ["In", "1a", 0, 0, 0], ["Cr", "1b", 0, 0, 0.5], ["O", "2d", "1/3", "2/3", 0.0993], ["O", "2d", "1/3", "2/3", 0.4186]], "relaxed_in": "r²SCAN+U (U = 1 eV on Cr)", "starting_structure": "a calculated one from the Open Quantum Materials Database"}, "values": {"sites": {"Cu": {"Vzz_1e21_V_per_m2": -8.35, "asymmetry": 0.0, "Vzz_axis": "along c (towards a neighbouring O)", "isotope": "63Cu", "quadrupole_coupling_size_MHz": 44.4, "highest_NQR_line_MHz": 22.2}, "In": {"Vzz_1e21_V_per_m2": 3.46, "asymmetry": 0.0, "isotope": "115In", "quadrupole_coupling_size_MHz": 64.5, "highest_NQR_line_MHz": 10.8}, "Cr": {"Vzz_1e21_V_per_m2": 2.4, "asymmetry": 0.0, "isotope": "53Cr", "quadrupole_coupling_size_MHz": 8.72, "highest_NQR_line_MHz": 4.36}, "O1": {"Vzz_1e21_V_per_m2": 3.09, "asymmetry": 0.0, "isotope": "17O", "quadrupole_coupling_size_MHz": 1.92, "highest_NQR_line_MHz": 0.575}, "O2": {"Vzz_1e21_V_per_m2": 1.37, "asymmetry": 0.0, "isotope": "17O", "quadrupole_coupling_size_MHz": 0.845, "highest_NQR_line_MHz": 0.254}}}, "ground_state": {"method": "r²SCAN+U", "program": "dft", "energy_above_hull_meV_per_atom": 56, "magnetic_order": "ferromagnetic", "kind_of_order_is_decided_in_this_method": false}, "notes_on_the_results": {"notes": ["By Löwdin's projections, Cu's d orbitals hold 9.65 electrons, and dxy + dx²−y² − (dxz + dyz)/2 − dz² is +0.30, with z along the axis of Vzz. These counts move charge from anions to cations, so they compare only between sites with like neighbours, and to about 0.03 electron. A positive imbalance makes Vzz more positive, but uneven p orbitals, which aren't counted, often outweigh it.", "The remaining notes are on the crystal's structure and ground state.", "The magnetic order is undecided, since the lowest states are too close to rank with confidence.", "The gap depends on the order: in r²SCAN+U and on the same k-points, another state, with opposed spins and no net moment, has a gap that is 0.09 eV wider."]}, "run_times": {"this_property": ["r²SCAN+U single point with electric field gradients (8 atoms, 576 k-points, spin-polarised): 30 s on 4 vCPUs (AMD EPYC).", "r²SCAN+U single point (8 atoms, 576 k-points, spin-polarised): 32 s on 4 vCPUs (AMD EPYC).", "Together these used 4.1 vCPU-minutes."]}}